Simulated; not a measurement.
{"formula": "ThAm2O6", "space_group": "P-3m1", "property": "optical response and colour of a metal", "method": {"name": "r²SCAN", "program": "dft", "known_error": "In our tests on 21 metals, its reflectance near 633 nm missed the measured one by 4 percentage points in the median, but by 19 to 28 in copper, TiN and AuAl₂, and in an earlier test by 38 in VN."}, "notes": ["The spectrum is that of independent particles, without local fields or spin–orbit coupling. The free electrons' damping isn't calculated, but taken as 0.1 eV. The transitions between bands are smeared by 0.1 eV, and their lifetimes, which would smooth peaks and dips, are left out.", "A reflectance is a flat surface's at normal incidence, and the colour is that of its mirror reflection in daylight. They and ε are means over polarisations. The film is free-standing and has that mean ε, and the sunlight is AM1.5G. The sphere is far smaller than the wavelength, and a value for a range is a mean over photon energy. The dip is the lowest clear local minimum from 390 to 750 nm, and its place is only rough.", "These are the figures of the magnetic order that is given, and can change much with that order. The plasma energy and colour can be far off if the moments are false. Correlation, which makes the electrons of a narrow f band heavier, is left out, so the real plasma energies are probably lower. r²SCAN misplaces the f levels of Am, so the transitions from or to them are unreliable.", "The lowest plasmon is taken as the first energy at which ε₁ rises through zero with an ε₂ under 2, or under 5 if that zero is sharp. The strongest peak of energy loss can lie far higher.", "The remaining notes are on the crystal's structure and ground state.", "Nearly all the compounds of Am from which the hull is built are copies of like elements' compounds, so a missing competing phase is likelier than usual.", "A partly filled 5f shell has several states in r²SCAN, and a calculation can end in one that is up to 0.1 eV per atom above the lowest, with another gap and another ranking of the magnetic orders. In our tests against measurement, r²SCAN bound trivalent americium too weakly, by about 0.8 eV for each Am atom, and tetravalent by 0.4. So it can make americium divalent where it really isn't.", "r²SCAN can give a metal moments that are too large, or that the real one lacks, and can choose the wrong order."], "caution": "The crystal's structure or ground state is in some doubt; see the notes after the results.", "structure": {"cell": {"a": 3.859, "c": 9.482}, "sites": [["Th", "1a", 0, 0, 0], ["Am", "2d", "1/3", "2/3", 0.3381], ["O", "2c", 0, 0, 0.259], ["O", "2d", "1/3", "2/3", 0.0887], ["O", "2d", "1/3", "2/3", 0.581]], "relaxed_in": "r²SCAN", "starting_structure": "a guess, made by putting other elements into another crystal's structure, with its cell estimated from like compounds, by learned potentials and a fit to DFT's volumes"}, "values": {"unscreened_plasma_energy_of_free_electrons_eV": 1.86, "least_unscreened_plasma_energy_over_polarisations_eV": 0.5, "polarisation_of_plasmon_and_onset": "across c", "lowest_plasmon_eV": 1.05, "interband_onset_eV": null, "width_of_clear_window_above_plasmon_eV": 0.0, "reflectance_percent": {"450 nm": 14, "550 nm": 11, "633 nm": 9, "650 nm": 8}, "permittivity_at_633_nm": {"ε1": 3.1, "ε2": 0.95}, "dip_in_reflectance": {"wavelength_nm": 690, "reflectance_percent": 7}, "interband_ε2": {"0.5 eV": 13, "0.75 eV": 8.0, "1 eV": 1.9, "1.25 eV": 3.1, "1.5 eV": 2.8, "2 eV": 0.89, "3 eV": 1.1, "5 eV": 3.9}, "colour_CIELAB": {"L*": 40, "a*": -3, "b*": -7, "C*": 8}, "sunlight_absorbed_by_an_opaque_piece_percent": 79, "daylight_through_a_10_nm_film_percent": 88, "width_of_hyperbolic_range_eV": 0.0, "absorption_of_a_small_sphere_in_water_um2_per_um3": {"400 to 700 nm": 4.4, "700 to 1350 nm": 14}, "mean_interband_ε2_from_800_to_2500_nm": 4.8}, "ground_state": {"method": "r²SCAN", "program": "dft", "energy_above_hull_meV_per_atom": 27, "magnetic_order": "ferromagnetic", "kind_of_order_is_decided_in_this_method": false}, "notes_on_the_results": {"notes": ["The free electrons' plasma energy is 1.86 eV (2.2 across c and 0.5 along c). The plasmon is given for light polarised across c, where the crystal conducts best. With the transitions between bands, the lowest plasmon lies at 1.05 eV, where that polarisation's ε₁ rises through zero and ε₂, with the free electrons' part, is 2.0. By axis, the lowest plasmons are: 1.05 eV across c and 1.08 eV (a zero at 0.55 eV is too damped) along c.", "Up to 8 eV, the mean ε₂ of the transitions between bands has local peaks of 3.5 at 1.4 eV, 1.7 at 3.4 eV and 5.8 at 5.3 eV. For light polarised across c, the ε₂ of the transitions between bands is already over 1 at 0.3 eV, the lowest energy that is looked at, so no onset is given. But it falls under 1 higher up. Counting only energies below 5 eV, it stays there longest from 1.85 eV, and that stretch ends at 2.67 eV. It is over 1 at the plasmon, so no clear window, in which it would stay under 1, opens there.", "At 633 nm, depending on the polarisation, it reflects 8% across c and 11% along c, a contrast of 4 points by the unrounded values.", "Between 0.5 and 5 eV, a small sphere of it in water absorbs with its most prominent peak at 0.93 eV, where its cross-section for each volume is 30 μm² per μm³ and ε is −2.8 + 2.5i for the polarisation that absorbs most. The sphere's plasmon needs ε₁ near −3.5 and a small ε₂.", "From 0.56 eV to 0.75 eV, ε₁ is negative for one polarisation and positive for another, and that is the widest of several such stretches. But to count as hyperbolic it has to be larger in size than ε₂ in both, and no such range is 0.05 eV wide. Within that stretch it comes nearest at 0.64 eV, where ε is −12 + 7.7i across c and 4.7 + 14i along c.", "The remaining notes are on the crystal's structure and ground state.", "The ground state's moments on americium are the spins alone, without the orbital moments that spin–orbit coupling brings. The real moments on americium, and their order, may be quite different, or they may vanish.", "The magnetic order is undecided, since the lowest states are too close to rank with confidence.", "r²SCAN puts the filled 5f levels of americium too high and the empty ones too low, which can close a gap, and then makes its magnetic order unreliable. Such salts are usually insulators, so the real crystal may well have a gap.", "Spin–orbit coupling takes the ground state's density of states at the Fermi level from 0.57 to 0.68 per eV per atom."]}, "run_times": {"this_property": ["r²SCAN single point with independent-particle optics (9 atoms, 1,536 k-points, 75 empty bands, k·p interpolation between the k-points, spin-polarised): 14 min on 16 vCPUs (Intel Xeon)."]}}